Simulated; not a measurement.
{"formula": "PdInIrO6", "space_group": "P-31c", "property": "magnetocrystalline anisotropy and orbital moments", "method": {"name": "r²SCAN with spin–orbit coupling, by second variation with a local stand-in for r²SCAN's exchange–correlation kernel in the spins' response", "program": "dft", "known_error": "On 20 ferromagnetic metals in our tests, given their measured structures and orders, it had the measured easy direction for 15 and the anisotropy constant within a factor of two for 10, but another order can reverse its sign."}, "notes": ["These values belong to the calculated collinear order, which may well not be the real one, and another order would have others.", "The finest k-mesh has 1,568 points, with 120 empty bands and a smearing of 0.1 eV.", "The remaining notes are on the crystal's structure and ground state.", "Without a U, r²SCAN can turn an insulating oxide or halide with moments into a metal.", "The magnetic orders were compared without spin–orbit coupling, which is strong on Ir, and can change which is lowest.", "r²SCAN can give a metal moments that are too large, or that the real one lacks, and can choose the wrong order."], "caution": "The crystal's structure or ground state is in some doubt; see the notes after the results.", "values": {"anisotropy_constant_MJ_per_m3": null}, "structure": {"cell": {"a": 5.157, "c": 9.037}, "sites": [["Pd", "2c", "1/3", "2/3", 0.25], ["In", "2b", 0, 0, 0], ["Ir", "2d", "2/3", "1/3", 0.25], ["O", "12i", 0.0063, 0.3576, 0.6327]], "relaxed_in": "r²SCAN", "starting_structure": "a calculated one from the Alexandria database"}, "ground_state": {"method": "r²SCAN", "program": "dft", "energy_above_hull_meV_per_atom": 106, "magnetic_order": "antiferromagnetic", "kind_of_order_is_decided_in_this_method": false}, "notes_on_the_results": {"notes": ["None of the figures below is given as a value, since it is an oxide or a halide that comes out as a metal, which is often false and then spoils the anisotropy.", "Spin–orbit coupling is added to the collinear state by second variation. In r²SCAN the spin moments within atomic spheres are Ir ±0.76, O ±0.12 μB.", "The easy axis comes out as c. Spins at right angles to it, along [1 −1 0], cost 17.42 meV per magnetic atom more, so K = 26.82 MJ/m³, to within about 0.26 from the k-points and their smearing.", "Orbital moments within atomic spheres, in second variation, with the spins along c and then along [1 −1 0], and positive where parallel to the atom's spin: Pd 0.024 and 0.015; Ir 0.128 and 0.189; O 0.013 and 0.011 μB.", "In the calculated order, spins are parallel out to 5.16 Å, and opposed in all of the Ir–Ir pairs at 5.41 Å and in all at 7.48 Å. The real crystal's pattern can be another.", "The remaining notes are on the crystal's structure and ground state.", "The magnetic order is undecided, since the lowest states are too close to rank with confidence.", "The Ir ions lie on a symmetry axis and, by a rough count from the net moment, may have their d level partly filled. Uniform strains that split it led to no clearly lower state, but no run started from a Jahn–Teller distortion that alternates from ion to ion. So r²SCAN could have missed a gap that needs such a distortion, or an order of the orbitals or charges.", "Spin–orbit coupling takes the ground state's density of states at the Fermi level from 0.26 to 0.00 per eV per atom."]}, "run_times": {"this_property": ["r²SCAN single point with force-theorem magnetic anisotropy, 2 runs (18 atoms, 196 k-points, spin-polarised): 53 s and 2.7 min (1,568-point k-mesh for the non-self-consistent bands) on 16 vCPUs (AMD EPYC).", "pymatgen, Ewald sums of magnetic dipoles: 1 s on 4 vCPUs (AMD EPYC).", "Together these used 58 vCPU-minutes."]}}